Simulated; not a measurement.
{"formula": "Li2PtH6", "space_group": "Fm-3m", "property": "band gap", "method": {"name": "HSE06, without phonons or spin–orbit coupling, but for the values that name the coupling", "program": "dft", "known_error": "In our tests on nine compounds of Pd, Pt or Ir without moments, none an oxide, fluoride or chloride, HSE06 missed the measured gap by 0.3 eV on average, either way."}, "notes": ["HSE06's band edges were sought on its k-mesh, at points where the ground state's bands lie at or near their edges, and where its own levels pointed to a narrower gap. So a place that symmetry doesn't fix is usually taken from those bands, and is only rough.", "The change that spin–orbit coupling makes to the gap is from HSE06 made self-consistent with it.", "Coordinates of k are in the reciprocal axes of the conventional cell."], "values": {"band_gap_eV": 3.9, "gap_type": "indirect", "valence_top_at": "near k = (0.38, 0.38, 0.02)", "conduction_bottom_at": "X", "least_direct_gap_eV": 5.64, "least_direct_gap_at": "X", "band_gap_with_spin_orbit_eV": 3.87, "least_direct_gap_with_spin_orbit_eV": 5.48}, "structure": {"cell": {"a": 6.692}, "sites": [["Li", "8c", 0.25, 0.25, 0.25], ["Pt", "4a", 0, 0, 0], ["H", "24e", 0.2436, 0, 0]], "relaxed_in": "r²SCAN", "starting_structure": "a calculated one from the Materials Project"}, "ground_state": {"method": "r²SCAN", "program": "dft", "energy_above_hull_meV_per_atom": 0, "band_gap_eV": 3.34, "band_gap_with_spin_orbit_eV": 3.28, "magnetic_order": "none"}, "run_times": {"this_property": ["HSE06 single point with band energies, 2 runs (9 atoms, 4×4×4 k-mesh): 6 s (bands at 1 k-point) and 7 s (bands at 2 k-points) on 16 vCPUs (AMD EPYC).", "HSE06+SOC single point with band energies (9 atoms, 4×4×4 k-mesh, bands at 1 k-point): 16 s on 16 vCPUs (AMD EPYC).", "Together these used 7.7 vCPU-minutes."]}}